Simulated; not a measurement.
{"formula": "Bi2Te3", "space_group": "R-3m", "property": "a dopant's or impurity's charge states, levels and formation energy", "of": {"defect": "Mg on Bi's site"}, "series": ["Guests on Bi's site in Bi2Te3 (R-3m)", "Mg on Bi's site in different crystals"], "results": {"r²SCAN+rVV10": {"method": {"name": "r²SCAN+rVV10 supercell at one k-point, searched from several starting structures in PBEsol, corrected for its size, and set against HSE06's band edges, with the energies of the states that are stable or nearly so from a larger supercell of 95 atoms at four k-points", "program": "VASP 6.6.1 for the supercells and the alignment of the band edges, and our DFT code for the host's permittivities, gap in HSE06 and competing phases, with our own scripts for the search, the relaxations and the size correction", "known_error": "As it's run here, 23 levels of single acceptors were 0.20 eV from measured ones on average, or 48% of their mean depth, and mostly too deep. It gave no value for 1 more, which may be the harder ones. For impurities of all sorts it missed our pass mark in Ge, since it lacked over a fifth of the levels and it often mistook the change from one guest to another: 29 levels were 24% of the gap off on average, and mostly too high. The tests of the method as it's run here weren't blind: the calculation, and our rules for which values count, were refined after results on those cases had been seen, though nothing was fitted to them. With earlier builds and no larger supercell, a blind test missed our pass mark on 15 acceptors, whose depths were 0.20 eV from measured ones on average (75% of the mean depth), and mostly too large. Formation energies were checked only for 8 interstitial 3d metals in Si, and were 0.43 eV (16%) from measured ones on average, and mostly too low.", "formation_energies": "They are VASP's, all shifted by under 0.01 eV, which is our DFT code's difference from it on single points at a charge of −1, each with its own elements. That is because VASP's PAW files here are lighter."}, "values": {"host_band_gap_in_HSE06_eV": 0.84, "stable_charges": [0, -1], "transition_levels": [{"charges": "0/-1", "rests_on": "a hydrogen-like model with r²SCAN's band mass", "above_valence_band_eV": 0.0, "below_conduction_band_eV": 0.84, "kind": "shallow acceptor"}], "formation_energy_with_fermi_level_at_valence_band_top_eV": {"0": 0.66, "-1": 0.67}, "formation_energy_with_fermi_level_in_mid_gap_eV": 0.24, "growth_for_these_energies": {"favours_the_defect": "most", "chemical_potentials_from_elements_at_0_K_eV": {"Mg": -1.96, "Bi": -0.54}, "in_equilibrium_with": ["solid MgTe₂ from the Materials Project", "solid MgTe from the Materials Project"]}}, "bader_charges": {"method": "Bader's partition of r²SCAN+rVV10's density in our DFT code, on VASP's structures and spins, in units of e. They are usually much smaller than formal charges.", "by_the_cell's_charge": {"−1": {"guest": 1.61, "atom_that_it_replaces": 0.74, "nearest_neighbours": [{"element": "Te", "count": 6, "mean_charge": -0.74, "in_the_perfect_crystal": -0.54}]}}}, "second_code": {"method": "Our DFT code repeated the stable states in r²SCAN+rVV10 as single points on VASP's structures and spins, with its own PAW files and its own energies of the elements. It then searched each for a lower electronic state, with the spin free and the atoms held. The structures, the band edges, any change in a larger supercell and any hydrogen-like estimate are taken from the first calculation, so those aren't checked.", "formation_energy_from_the_elements_in_mid_gap": {"VASP_eV": -1.18, "dft_eV": -1.18, "difference_as_percent": -0.1}, "search_by_charge": {"−1": "It found no state more than 0.05 eV lower."}}}, "HSE06": {"method": {"name": "HSE06 supercell at one k-point, with the atoms relaxed from where r²SCAN+rVV10 left them after a search in PBEsol, and corrected for its size, with r²SCAN+rVV10's changes of energy in a larger supercell of 95 atoms at four k-points", "program": "Our DFT code, after the semilocal runs in VASP 6.6.1, with our own scripts for the search, the relaxations and the size correction", "known_error": "As it's run here, 22 levels of single acceptors were 0.12 eV from measured ones on average, or 29% of their mean depth. It gave no value for 2 more, which may be the harder ones. For impurities of all sorts it missed our pass mark in Ge, since it lacked over a fifth of the levels and it often mistook the change from one guest to another: 30 levels were 24% of the gap off on average, and mostly too high. The tests of the method as it's run here weren't blind: the calculation, and our rules for which values count, were refined after results on those cases had been seen, though nothing was fitted to them."}, "values": {"host_band_gap_eV": 0.86, "stable_charges": [0, -1], "transition_levels": [{"charges": "0/-1", "rests_on": "a hydrogen-like model with r²SCAN's band mass", "above_valence_band_eV": 0.0, "below_conduction_band_eV": 0.86, "kind": "shallow acceptor"}]}}, "DD-RSH-CAM": {"method": {"name": "DD-RSH-CAM supercell at one k-point, with the atoms relaxed from where r²SCAN+rVV10 left them after a search in PBEsol, and corrected for its size, with r²SCAN+rVV10's changes of energy in a larger supercell of 95 atoms at four k-points", "program": "Our DFT code, after the semilocal runs in VASP 6.6.1, with our own scripts for the search, the relaxations and the size correction", "known_error": "As it's run here, 20 levels of single acceptors were 0.53 eV from measured ones on average, or 122% of their mean depth, and mostly too deep. We count that as a miss. It gave no value for 4 more, which may be the harder ones. For impurities of all sorts it missed our pass mark in Ge, since it lacked over a fifth of the levels and it often mistook the change from one guest to another: 30 levels were 23% of the gap off on average, and mostly too high. The tests of the method as it's run here weren't blind: the calculation, and our rules for which values count, were refined after results on those cases had been seen, though nothing was fitted to them."}, "values": {"host_band_gap_eV": 0.7, "stable_charges": [0, -1], "transition_levels": [{"charges": "0/-1", "rests_on": "a hydrogen-like model with r²SCAN's band mass", "above_valence_band_eV": 0.0, "below_conduction_band_eV": 0.7, "kind": "shallow acceptor"}]}}}, "formation_energy_from_the_elements_in_mid_gap": {"about": "The guest comes from its element at 0 K, and any atom that it replaces returns to its own, so no compound limits their chemical potentials. The Fermi level is in the middle of HSE06's gap, and each method has its own lowest charge there. The elements have r²SCAN's structures and magnetic orders in each method, but for weak moments and moves worth under 0.05 eV, and any change that r²SCAN found in a larger supercell is added in each. Unless it's noted otherwise, the r²SCAN and rev-vdW-DF2 values are VASP's, shifted by our DFT code's difference from it on single points in r²SCAN. The HSE06 value comes from the same code and supercells as its levels, with no dispersion forces. The rev-vdW-DF2 value comes from single points in VASP on r²SCAN's structures and spins, at each charge within 0.5 eV of the lowest in r²SCAN. HSE06's and rev-vdW-DF2's formation energies haven't been checked against measurements.", "r²SCAN+rVV10": {"program": "VASP, shifted towards our DFT code", "charge": -1, "energy_eV": -1.18}, "HSE06": {"program": "our DFT code", "charge": -1, "energy_eV": -1.24, "by_charge_with_fermi_level_at_valence_band_top_eV": {"−1": -0.8}}, "rev-vdW-DF2": {"program": "VASP, shifted towards our DFT code", "charge": -1, "energy_eV": -0.95}, "agreement": {"on_the_sign": "they agree", "spread_eV": 0.29, "spread_as_percent_of_the_mean_size": 26}}, "explaining_quantities": {"about": "These are for the first supercell, and the charges that came out stable, except those whose energy is only an estimate. Each functional relaxes from the last one's structure, and stops once it's predicted to gain under 8 meV more (16 in r²SCAN, after its first step), so distances may be a few hundredths of an Å off its own minimum, or still the last one's. One k-point can split bonds that should be equal, by as much as 6% for a soft centre in a narrow gap, and so a splitting of that size doesn't show a real distortion. A guest's move off its site may be false too. Orbitals are Kohn–Sham ones at the supercell's one k-point, which misses the band edges, and count from that functional's own valence-band top with no correction for the cell's charge, so they aren't transition levels. The nearest atoms needn't all be bonded.", "host_band_edges_on_r²SCAN+rVV10's_structure_with_the_mean_potentials_aligned": {"r²SCAN+rVV10": {"valence_band_top_eV": 0.0, "conduction_band_bottom_eV": 0.66}, "HSE06": {"valence_band_top_eV": -0.18, "conduction_band_bottom_eV": 0.66}}, "host_static_permittivity_in_r²SCAN_principal_values": [23.5, 102.9, 102.9], "r²SCAN+rVV10": {"moments_and_shares": "within VASP's atomic spheres", "nearest_atoms_of_the_replaced_atom_Å": {"Te": [3.05, 3.08, 3.11, 3.25, 3.27, 3.28]}, "by_charge": {"-1": {"no_atom_moved_in_this_functional": true, "nearest_atoms_Å": {"Te": [2.94, 2.95, 2.96, 3.07, 3.18, 3.19]}, "guest_off_its_site_Å": 0.06, "largest_move_of_a_host_atom_Å": 0.18, "the_cell's_moment_μB": 0, "highest_filled_orbital": {"eV": -0.3, "percent_on_the_guest": 0}, "lowest_empty_orbital": {"eV": 1.18, "percent_on_the_guest": 0}}}}, "HSE06": {"moments_and_shares": "Hirshfeld's and Voronoi's, in our DFT code", "nearest_atoms_of_the_replaced_atom_Å": {"Te": [3.05, 3.07, 3.09, 3.25, 3.27, 3.27]}, "by_charge": {"-1": {"no_atom_moved_in_this_functional": true, "nearest_atoms_Å": {"Te": [2.93, 2.94, 2.95, 3.06, 3.18, 3.19]}, "guest_off_its_site_Å": 0.06, "largest_move_of_a_host_atom_Å": 0.18, "the_cell's_moment_μB": 0, "highest_filled_orbital": {"eV": -0.28, "percent_on_the_guest": 1}, "lowest_empty_orbital": {"eV": 1.47, "percent_on_the_guest": 1}}}}, "DD-RSH-CAM": {"moments_and_shares": "Hirshfeld's and Voronoi's, in our DFT code", "nearest_atoms_of_the_replaced_atom_Å": {"Te": [3.05, 3.08, 3.11, 3.25, 3.27, 3.28]}, "by_charge": {"-1": {"no_atom_moved_in_this_functional": true, "nearest_atoms_Å": {"Te": [2.94, 2.95, 2.96, 3.07, 3.18, 3.19]}, "guest_off_its_site_Å": 0.06, "largest_move_of_a_host_atom_Å": 0.18, "the_cell's_moment_μB": 0, "highest_filled_orbital": {"eV": -0.32, "percent_on_the_guest": 1}, "lowest_empty_orbital": {"eV": 1.29, "percent_on_the_guest": 1}}}}}, "structure": {"host": {"relaxed_in": "r²SCAN+rVV10", "relaxed_by": "our DFT code", "cell": {"a": 4.395, "c": 31.38}, "sites": [["Bi", "6c", 0, 0, 0.3984], ["Te", "3a", 0, 0, 0], ["Te", "6c", 0, 0, 0.2137]], "starting_structure": "a measured one from the Crystallography Open Database"}, "defect_in_r²SCAN+rVV10": {"supercell_vectors_Å": [[-10.987, 3.806, 0.0], [-2.197, 6.344, -10.46], [-2.197, -8.881, -10.46]], "the_16_nearest_atoms_from_the_guest_by_charge_Å": {"-1": [["Te", -0.03, 2.4, 1.69], ["Te", 2.1, -1.23, 1.67], ["Te", -2.12, -1.23, 1.66], ["Te", -0.01, -2.37, -1.95], ["Te", -2.13, 1.28, -1.98], ["Te", 2.15, 1.31, -1.96], ["Bi", -2.18, -3.74, 0.05], ["Bi", 2.2, -3.74, 0.05], ["Bi", -4.34, 0.02, 0.05], ["Bi", 4.35, 0.02, 0.06], ["Bi", 2.15, 3.79, 0.08], ["Bi", -2.19, 3.8, 0.08], ["Bi", -2.17, -1.19, -4.05], ["Bi", 2.22, -1.21, -4.05], ["Bi", 0.0, 2.6, -4.05], ["Te", 0.03, -2.43, 4.65]]}}}, "notes": {"on all the methods": ["Charges from +1 to −1 were calculated, in a supercell of 50 atoms whose images lie 11.6 Å apart. There, at one mean-value k-point, away from Γ, VASP relaxed 24 defect structures with PBEsol, and then, with r²SCAN+rVV10, the best at each charge that the defect held. A relaxation stops, often at its first step in the second functional, once it is predicted to gain under 4 meV more in the first or 8 meV in the second (16 after its first step), and that gain is counted. One that runs out of steps may have up to 50 meV left. The size correction (after Kumagai and Oba) uses a static permittivity of 23 to 103 by axis. Of the structures in PBEsol, 4 began from random distortions, at a charge of −1. Where PBEsol left other forms near the best there, the lowest few were relaxed in r²SCAN+rVV10 too. That stage found no clearly lower state that is counted.", "Only the nearest neighbours are listed, so longer bonds may be left out.", "Every value leaves out spin–orbit coupling, which in r²SCAN+rVV10 narrows the host's gap by 0.60 eV (88%).", "The host was relaxed with its symmetry kept. On a coarser k-mesh that both codes took, VASP's gap with the supercell's PAW files differs from our DFT code's in HSE06 by −0.060 eV (−7.1%), and in DD-RSH-CAM by −0.023 eV (−3.4%). The conduction-band bottom is set by our DFT code's gap, so depths below it from VASP's cells would change by as much against VASP's own.", "DD-RSH-CAM's share of exact exchange comes from the electronic permittivity in r²SCAN, and wasn't made self-consistent. Fitted to the screening in the random-phase approximation on r²SCAN's bands, its inverse range is 1.16 Å⁻¹.", "Spin–orbit coupling closes the host's gap in r²SCAN, or nearly does, and may invert its bands, so that gap's change may understate how far the edges move.", "The search can still miss a lower structure. In 91 settled defects of a random sample, twelve further random starting structures at each charge that they held lowered the least energy at some Fermi level by over 0.1 eV in 11, in r²SCAN's first supercell. The median of those falls was 0.4 eV (17% of the gap), and the largest 1.9 eV. Counting unstable charges too, 27 of 424 states fell by over 0.1 eV. This record's values include no such further random structures.", "To scale any error here, 0.1 eV is 12% of this crystal's gap in HSE06. The tests and other runs of ours that the methods' notes cite mostly used earlier builds of the programs."], "on r²SCAN+rVV10": ["Aligned by the mean electrostatic potential, HSE06's valence-band top lies 0.18 eV below r²SCAN+rVV10's, and its conduction-band bottom level with r²SCAN+rVV10's, whose gap is 0.66 eV with the supercell's settings. Unless it is said below, a deep level stays put while those edges move, so its depth changes by that edge's shift.", "With r²SCAN+rVV10, VASP also relaxed the states that are stable or nearly so in a larger supercell, of 95 atoms whose images lie 15.2 Å apart, and corrected them likewise. That changed their energies by −0.17 eV at −1. In that cell they and the perfect crystal were last relaxed with four k-points in place of one, which by itself changed their energies by up to 0.14 eV. The results include those changes, while the structures are the first cell's. Any other charge takes the change of the nearest one that was repeated. Counting from the valence-band top, the first cell alone gave (0/−1) shallow, under 0.01 eV from the valence-band top by a hydrogen-like model. A still larger cell might move the formation energy by up to as much again, either way.", "The level (0/−1) is shallow: no deeper state of its hole was found by a search that began in PBEsol, and a hydrogen-like model with a calculated band mass of 0.22 free-electron masses binds it by under 0.01 eV. No positive state was found to be stable in the gap (though the crossing (+1/−1) lies only 0.29 eV inside the valence band).", "At a charge of −1, it has 6 Te at 2.94 to 3.19 Å, where Bi had 6 Te at 3.06 to 3.26 Å.", "At a charge of +1 it or the atoms near it can rearrange, but the best such structure that was found misses being stable by 0.59 eV where it comes nearest: it has 6 Te at 2.87 to 3.25 Å, where Bi had 6 Te at 3.06 to 3.26 Å, and lies 0.5 Å off the site, and 2 Te atoms have moved 0.7 to 0.8 Å towards the defect's site, and two Te have formed a bond of 2.85 Å.", "With the Fermi level less than 0.18 eV below the conduction-band bottom its energy is below zero, so it would form until it had pushed the Fermi level back.", "The chemical potentials rest on energies at 0 K in r²SCAN+rVV10, by our DFT code, of the elements, the host and any competing phases, each relaxed within its symmetry and searched for lower magnetic states in small cells. Those phases were picked from lists of known and predicted crystals by earlier calculations and learned potentials' estimates, so one may have been missed. Unmeasured cells that seem to be only the host with a little of the guest weren't counted."], "on HSE06": ["Our DFT code then relaxed the perfect cell and three of the defect's structures in HSE06, on the same lattice but without dispersion forces. The perfect cell's atoms moved by up to 0.03 Å, which gained 0.03 eV, and the defect's structures were given the same moves beforehand. The valence-band top and the gap of 0.86 eV are HSE06's by our DFT code for the crystal's own cell, whose atoms were relaxed likewise, but on a k-mesh and with its symmetry kept. That widened the gap by 0.02 eV.", "At each structure's end our DFT code searched for a lower electronic state, with the net spin free. The atoms were held in that search, so it can miss a state that is lower only once they have moved. For the states that count it found none more than 0.03 eV lower.", "With r²SCAN+rVV10, VASP also relaxed the states that are stable or nearly so in a larger supercell, of 95 atoms whose images lie 15.2 Å apart, and corrected them likewise. That changed their energies by −0.17 eV at −1. In that cell they and the perfect crystal were last relaxed with four k-points in place of one, which by itself changed their energies by up to 0.14 eV. HSE06 wasn't run in that cell, and its energies at those charges are given the same changes. Any other charge takes the change of the nearest one that was repeated.", "As the Fermi level rises through the gap, the defect's charge goes from 0 to −1. (0/−1) is shallow: no deeper state of its hole was found, and a hydrogen-like model with a calculated band mass of 0.22 free-electron masses binds it by under 0.01 eV. No positive state was found to be stable in the gap (though the crossing (+1/−1) lies only 0.20 eV inside the valence band).", "Counting from the valence-band top, the study from r²SCAN+rVV10's energies, in HSE06's gap of 0.84 eV on r²SCAN's structure, has (0/−1) shallow, under 0.01 eV from the valence-band top by a hydrogen-like model.", "At a charge of −1, it has 6 Te at 2.93 to 3.19 Å, where Bi had 6 Te at 3.05 to 3.25 Å.", "At a charge of +1 it can rearrange, but the best such structure that was found misses being stable by 0.40 eV where it comes nearest: it has 6 Te at 2.88 to 3.25 Å, where Bi had 6 Te at 3.05 to 3.25 Å, and lies 0.5 Å off the site, and 2 Te atoms have moved 0.7 to 0.9 Å towards the defect's site, and two Te have formed a bond of 2.79 Å.", "In HSE06 some of the charge is in a band at a charge of 0, so that state is left out.", "The defect's own relaxation in HSE06 gained 0.03 eV at +1 and 0.00 eV at −1.", "These further numbers aren't settled. A state at a charge of 0 isn't counted, since some of the charge is in a band. If it is counted, then by HSE06's own states, at +1, 0 and −1, (0/−1) lies 0.18 eV inside the valence band. The energy of so spread a hole depends on the cell. At its one k-point, the perfect crystal's highest filled level lies 0.29 eV below the valence-band top, and the hole gains up to 0.07 eV by exchange with itself.", "A shallow level's depth isn't the hybrid's own, since the model takes the mass and permittivity that the study in r²SCAN used."], "on DD-RSH-CAM": ["Our DFT code then relaxed the perfect cell and three of the defect's structures in DD-RSH-CAM, on the same lattice but without dispersion forces. The perfect cell's atoms hardly moved. The valence-band top and the gap of 0.70 eV are DD-RSH-CAM's by our DFT code for the crystal's own cell, whose atoms were relaxed likewise, but on a k-mesh and with its symmetry kept. That hardly changed the gap. DD-RSH-CAM's share of exact exchange falls from 100% at short range to 4% at long range, which is the inverse of the crystal's electronic permittivity, and is half way between at 0.4 Å.", "At each structure's end our DFT code searched for a lower electronic state, with the net spin free. The atoms were held in that search, so it can miss a state that is lower only once they have moved. For the states that count it found none more than 0.03 eV lower.", "With r²SCAN+rVV10, VASP also relaxed the states that are stable or nearly so in a larger supercell, of 95 atoms whose images lie 15.2 Å apart, and corrected them likewise. That changed their energies by −0.17 eV at −1. In that cell they and the perfect crystal were last relaxed with four k-points in place of one, which by itself changed their energies by up to 0.14 eV. DD-RSH-CAM wasn't run in that cell, and its energies at those charges are given the same changes. Any other charge takes the change of the nearest one that was repeated.", "As the Fermi level rises through the gap, the defect's charge goes from 0 to −1. (0/−1) is shallow: no deeper state of its hole was found, and a hydrogen-like model with a calculated band mass of 0.22 free-electron masses binds it by under 0.01 eV. No positive state was found to be stable in the gap (though the crossing (+1/−1) lies only 0.34 eV inside the valence band).", "Counting from the valence-band top, the study from r²SCAN+rVV10's energies, in HSE06's gap of 0.8 eV, has (0/−1) shallow, under 0.01 eV from the valence-band top by a hydrogen-like model.", "At a charge of −1, it has 6 Te at 2.94 to 3.19 Å, where Bi had 6 Te at 3.06 to 3.26 Å.", "At a charge of +1 it can rearrange, but the best such structure that was found misses being stable by 0.69 eV where it comes nearest: it has 6 Te at 2.88 to 3.25 Å, where Bi had 6 Te at 3.06 to 3.26 Å, and lies 0.5 Å off the site, and 2 Te atoms have moved 0.7 to 0.9 Å towards the defect's site, and two Te have formed a bond of 2.82 Å.", "In DD-RSH-CAM some of the charge is in a band at a charge of 0, so that state is left out.", "The defect's own relaxation in DD-RSH-CAM gained 0.01 eV at +1 and 0.00 eV at −1.", "These further numbers aren't settled. A state at a charge of 0 isn't counted, since some of the charge is in a band. If it is counted, then by DD-RSH-CAM's own states, at +1, 0 and −1, (0/−1) lies 0.22 eV inside the valence band. The energy of so spread a hole depends on the cell. At its one k-point, the perfect crystal's highest filled level lies 0.32 eV below the valence-band top, and the hole gains up to 0.07 eV by exchange with itself.", "A shallow level's depth isn't the hybrid's own, since the model takes the mass and permittivity that the study in r²SCAN used."]}, "run_times": ["HSE06 single point, with a search for lower states, in our DFT code (50 atoms): 705 s on 8 vCPUs (Intel Xeon).", "HSE06 relaxation, with a search for lower states, in our DFT code, 4 runs (50 atoms): 286 to 576 s each on 8 vCPUs (AMD EPYC, Intel Xeon).", "HSE06 band edges of the host in our DFT code, 2 runs (5 atoms): 8 to 13 s each on 16 vCPUs (AMD EPYC, Intel Xeon).", "HSE06 relaxation of the host's own cell in our DFT code (5 atoms): 56 s on 8 vCPUs (Intel Xeon).", "DD-RSH-CAM single point, with a search for lower states, in our DFT code (50 atoms): 543 s on 8 vCPUs (Intel Xeon).", "DD-RSH-CAM relaxation, with a search for lower states, in our DFT code, 4 runs (50 atoms): 245 to 1,162 s each on 8 vCPUs (Intel Xeon).", "DD-RSH-CAM band edges of the host in our DFT code (5 atoms): 8 s on 16 vCPUs (AMD EPYC).", "DD-RSH-CAM relaxation of the host's own cell in our DFT code (5 atoms): 15 s on 8 vCPUs (AMD EPYC).", "HSE06 single point of a reference in our DFT code, 2 runs (2 atoms): 16 to 17 s each on 8 vCPUs (AMD EPYC).", "r²SCAN+rVV10 single point, with a search for lower states, in our DFT code, 2 runs (50 atoms): 82 to 133 s each on 8 vCPUs (AMD EPYC, Intel Xeon).", "r²SCAN+rVV10 single point of a reference in our DFT code, 2 runs (2 atoms): 6 to 8 s each on 8 vCPUs (Intel Xeon)."]}